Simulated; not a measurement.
{"formula": "MnPt4Cu4", "space_group": "I4/mmm", "property": "electric field gradients and quadrupole couplings", "method": {"name": "r²SCAN", "program": "dft", "known_error": "These runs use the DFT code's usual PAW data, as the ground state did."}, "notes": ["The gradients are for atoms at rest. Vzz is the tensor's principal value of largest size. A coupling is the size of eQVzz/h, for the isotope's tabulated quadrupole moment Q (Stone, IAEA, INDC(NDS)-0833, 2021).", "Spin–orbit coupling is left out, which can move the gradients at and beside Pt. In our tests it moved some heavy elements' by next to nothing, and Bi's in Bi₂Se₃ by over half.", "We haven't compared a gradient at Pt with measurement, so the known error doesn't cover it.", "The gradients are those of the magnetic state, whose order, uneven filling of the orbitals or slight distortion can give a site a gradient or an asymmetry that the structure's symmetry forbids. Where it makes a site's atoms differ, the largest is given. An NQR line leaves out the hyperfine field of that order, which would split it.", "The remaining notes are on the crystal's structure and ground state.", "r²SCAN can give a metal moments that are too large, or that the real one lacks, and can choose the wrong order."], "caution": "Some of these results are doubtful; see the notes after them.", "structure": {"cell": {"a": 8.006, "c": 3.803}, "sites": [["Mn", "2a", 0, 0, 0], ["Pt", "8i", 0.3223, 0, 0], ["Cu", "8h", 0.3337, 0.3337, 0]], "relaxed_in": "r²SCAN", "starting_structure": "a calculated one from the Alexandria database"}, "values": {"sites": {"Mn": {"Vzz_1e21_V_per_m2": 4.34, "asymmetry": 0.0, "isotope": "55Mn", "quadrupole_coupling_size_MHz": 34.6, "highest_NQR_line_MHz": 10.4}, "Pt": {"Vzz_1e21_V_per_m2": 4.5, "asymmetry": 0.81, "Vzz_axis": "at right angles to c (along its bonds to Mn and Pt)"}, "Cu": {"Vzz_1e21_V_per_m2": 1.97, "asymmetry": 0.47, "isotope": "63Cu", "quadrupole_coupling_size_MHz": 10.5, "highest_NQR_line_MHz": 5.43}}}, "ground_state": {"method": "r²SCAN", "program": "dft", "energy_above_hull_meV_per_atom": 62, "magnetic_order": "ferromagnetic"}, "notes_on_the_results": {"notes": ["By Löwdin's projections in the DFT code, Pt's d orbitals hold 9.16 electrons, and dxy + dx²−y² − (dxz + dyz)/2 − dz² is +0.04, with z along the axis of Vzz. These counts move charge from anions to cations, so they compare only between sites with like neighbours, and to about 0.03 electron. A positive imbalance makes Vzz more positive, but uneven p orbitals, which aren't counted, often outweigh it.", "The gradient at Pt is what is left of large parts that cancel.", "At Mn and Cu, a coarser mesh of k-points may change the gradient by up to a quarter, or by 0.04 × 10²¹ V/m² where it is small.", "Where the asymmetry is near 1, Vzz's sign and axis say little."]}, "run_times": {"this_property": ["r²SCAN single point with electric field gradients, 3 runs (9 atoms, 3,000 k-points, spin-polarised): 42 s to 2.1 min each on 16 vCPUs (Intel Xeon), summing to 4.7 min.", "r²SCAN search for the lowest filling of the orbitals with electric field gradients (9 atoms, 3,000 k-points, spin-polarised): 41 s on 16 vCPUs (Intel Xeon).", "r²SCAN single point with electric field gradients on a coarser k-mesh as a check, 3 runs (9 atoms, 1,536 k-points, spin-polarised): 92 s to 4.7 min each on 4 vCPUs (Intel Xeon), summing to 8.0 min.", "r²SCAN search for the lowest filling of the orbitals with electric field gradients on a coarser k-mesh as a check (9 atoms, 1,536 k-points, spin-polarised): 4.0 min on 4 vCPUs (Intel Xeon).", "r²SCAN single point (9 atoms, 648 k-points, spin-polarised): 2.1 min on 4 vCPUs (AMD EPYC).", "Together these used 2.4 vCPU-hours."]}}